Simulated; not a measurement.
{"formula": "Tl3Ge2Br7", "space_group": "I4/mmm", "property": "effective masses", "method": {"name": "r²SCAN+rVV10 without spin–orbit coupling or phonons, as the bare bands' conductivity masses, averaged over each edge's carriers at 300 K", "program": "The DFT code and BoltzTraP2 26.3.1", "known_error": "In our tests against HSE06 with spin–orbit coupling, r²SCAN's mean masses were 8% off for the electrons of 12 semiconductors and 13% off for the holes of nine, which were mostly too light."}, "notes": ["A carrier's mass is the harmonic mean over directions.", "The distance to the next band is the least at one k-point, among the states within 0.1 eV of the edge.", "Spin–orbit coupling on its heavy atoms can change the masses markedly.", "Coordinates of k are in the reciprocal axes of the conventional cell.", "The remaining notes are on the crystal's structure and ground state.", "Without spin–orbit coupling, the gap in r²SCAN+rVV10 of a halide of Tl or Pb is typically about 10% too narrow."], "values": {"electron_mass_mₑ": 0.23, "electron_masses_by_direction_mₑ": {"in the ab plane": 0.16, "along c": 13}, "electron_density_of_states_mass_mₑ": 0.83, "effective_density_of_conduction_states_at_300_K_per_cm3": 1.9e+19, "conduction_bottom_at": "zone-boundary point k = (0.5, 0.5, 0)", "distance_to_the_next_conduction_band_eV": 0.0, "hole_mass_mₑ": 0.13, "hole_masses_by_direction_mₑ": {"in the ab plane": 0.089, "along c": 37}, "hole_density_of_states_mass_mₑ": 0.38, "effective_density_of_valence_states_at_300_K_per_cm3": 5.8e+18, "valence_top_at": "zone-boundary point k = (0.5, 0.5, 0)", "distance_to_the_next_valence_band_eV": 0.35}, "structure": {"cell": {"a": 5.398, "c": 26.957}, "sites": [["Tl", "2a", 0, 0, 0], ["Tl", "4e", 0, 0, 0.1792], ["Ge", "4e", 0, 0, 0.3967], ["Br", "2b", 0, 0, 0.5], ["Br", "4e", 0, 0, 0.2969], ["Br", "8g", 0, 0.5, 0.0979]], "relaxed_in": "r²SCAN+rVV10", "starting_structure": "a calculated one from the Alexandria database"}, "ground_state": {"method": "r²SCAN+rVV10", "program": "dft", "energy_above_hull_meV_per_atom": 53, "magnetic_order": "none"}, "run_times": {"this_property": ["r²SCAN+rVV10 single point with band energies (12 atoms, 64 k-points, bands at 21 k-points): 32 s on 4 vCPUs (Intel Xeon).", "r²SCAN+rVV10 single point with band energies, 5 runs (12 atoms, 64 k-points): from 18 s (bands at 62 k-points) to 39 s (bands at 320 k-points) on 16 vCPUs, summing to 2.5 min.", "BoltzTraP2, band interpolation and Boltzmann transport (12 atoms, 6 bands, 454 irreducible k-points): 9 s on 4 vCPUs (Intel Xeon).", "Together these used 43 vCPU-minutes."]}}